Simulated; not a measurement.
{"formula": "BaAg2SnTeS3", "space_group": "P1", "property": "band gap", "method": {"name": "HSE06, without phonons or spin–orbit coupling, but for the values that name the coupling", "program": "dft", "known_error": "In our tests on 80 compounds of Cu or Ag, HSE06 missed the measured gap by 0.35 eV on average, and was usually too narrow."}, "notes": ["The change that spin–orbit coupling makes to the gap is from HSE06 made self-consistent with it.", "Coordinates of k are in the reciprocal axes of the conventional cell."], "structure": {"cell": {"a": 6.389, "b": 6.461, "c": 6.669, "alpha": 112.55, "beta": 114.4, "gamma": 99.25}, "sites": [["Ag", "1a", 0, 0, 0], ["Ag", "1a", 0.3959, 0.3337, 0.018], ["Ba", "1a", 0.2113, 0.6538, 0.5408], ["Sn", "1a", 0.661, 0.1116, 0.4729], ["Te", "1a", 0.0372, 0.5102, 0.9189], ["S", "1a", 0.2908, 0.143, 0.4709], ["S", "1a", 0.6545, 0.1035, 0.1055], ["S", "1a", 0.7195, 0.7677, 0.5132]], "relaxed_in": "r²SCAN+rVV10", "starting_structure": "a calculated one from the Open Quantum Materials Database"}, "values": {"band_gap_eV": 1.31, "gap_type": "indirect", "valence_top_at": "zone-boundary point k = (0.5, 0.5, −0.5)", "conduction_bottom_at": "Γ", "least_direct_gap_eV": 1.48, "least_direct_gap_at": "zone-boundary point k = (0.5, 0.5, −0.5)", "band_gap_with_spin_orbit_eV": 1.31, "least_direct_gap_with_spin_orbit_eV": 1.47}, "ground_state": {"method": "r²SCAN+rVV10", "program": "dft", "energy_above_hull_meV_per_atom": 56, "band_gap_eV": 0.79, "band_gap_with_spin_orbit_eV": 0.78, "magnetic_order": "none"}, "run_times": {"this_property": ["HSE06 single point with band energies, 2 runs (8 atoms): 18 s (3×3×3 k-mesh, bands at 1 k-point) and 38 s (80 k-points, bands at 2 k-points) on 16 vCPUs (AMD EPYC).", "HSE06+SOC single point with band energies (8 atoms, 3×3×3 k-mesh, bands at 1 k-point): 2.3 min on 16 vCPUs (AMD EPYC).", "Together these used 52 vCPU-minutes."]}}